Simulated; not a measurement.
{"formula": "CaAu2Sn", "space_group": "Fm-3m", "property": "optical response and colour of a metal", "method": {"name": "r²SCAN", "program": "dft", "known_error": "In our tests on 21 metals, its reflectance near 633 nm missed the measured one by 4 percentage points in the median, but by 19 to 28 in copper, TiN and AuAl₂, and in an earlier test by 38 in VN."}, "notes": ["The spectrum is that of independent particles, without local fields or spin–orbit coupling. The free electrons' damping isn't calculated, but taken as 0.1 eV. The transitions between bands are smeared by 0.1 eV, and their lifetimes, which would smooth peaks and dips, are left out.", "A reflectance is a flat surface's at normal incidence, and the colour is that of its mirror reflection in daylight. They and ε are means over polarisations. The film is free-standing and has that mean ε, and the sunlight is AM1.5G. The sphere is far smaller than the wavelength, and a value for a range is a mean over photon energy. The dip is the lowest clear local minimum from 390 to 750 nm, and its place is only rough.", "r²SCAN puts the filled d bands of Au too high, so any transitions from them begin too low, in a true metal by some tenths of an eV.", "The lowest plasmon is taken as the first energy at which ε₁ rises through zero with an ε₂ under 2, or under 5 if that zero is sharp. The strongest peak of energy loss can lie far higher. Over 8 eV ε₁ often grazes zero, so the plasmon can be many eV wide, and another zero could have counted. Its energy hasn't been tested against measurement."], "values": {"unscreened_plasma_energy_of_free_electrons_eV": 6.12, "lowest_plasmon_eV": 11.64, "interband_onset_eV": null, "reflectance_percent": {"450 nm": 71, "550 nm": 71, "633 nm": 83, "650 nm": 84}, "permittivity_at_633_nm": {"ε1": -19, "ε2": 9.1}, "dip_in_reflectance": {"wavelength_nm": 530, "reflectance_percent": 68}, "interband_ε2": {"0.5 eV": 33, "0.75 eV": 71, "1 eV": 50, "1.25 eV": 61, "1.5 eV": 32, "2 eV": 8.3, "3 eV": 4.5, "5 eV": 6.1}, "plasmonic_quality_−ε1/ε2_at_633_nm": 2.1, "colour_CIELAB": {"L*": 89, "a*": 5, "b*": 3, "C*": 6}, "sunlight_absorbed_by_an_opaque_piece_percent": 23, "daylight_through_a_10_nm_film_percent": 34, "absorption_of_a_small_sphere_in_water_um2_per_um3": {"400 to 700 nm": 25, "700 to 1350 nm": 2.0}, "mean_interband_ε2_from_800_to_2500_nm": 56}, "structure": {"cell": {"a": 7.016}, "sites": [["Ca", "4a", 0, 0, 0], ["Au", "8c", 0.25, 0.25, 0.25], ["Sn", "4b", 0.5, 0.5, 0.5]], "relaxed_in": "r²SCAN", "starting_structure": "a calculated one from the Open Quantum Materials Database"}, "ground_state": {"method": "r²SCAN", "program": "dft", "energy_above_hull_meV_per_atom": 52, "magnetic_order": "none"}, "notes_on_the_results": {"notes": ["The mean ε₁ first rises through zero at 4.03 eV, but with an ε₂ of 4.6 that is too damped to count as a plasmon. With such a loss a zero counts only if its width is under a fifth of its energy, and this one's width is 1.26 eV. The lowest zero that is sharp, or has little loss, is the plasmon at 11.64 eV.", "Up to 8 eV, the mean ε₂ of the transitions between bands has local peaks of 84 at 0.7 eV, 70 at 1.2 eV, 5.9 at 3.5 eV and 7.1 at 4.6 eV. It is already over 1 at 0.3 eV, the lowest energy that is looked at, so no onset is given. A clear window, in which it stays under 1 just above the plasmon, is looked for only where the plasmon lies under 5 eV.", "Between 0.5 and 5 eV, a small sphere of it in water absorbs with its most prominent peak at 3.80 eV, where its cross-section for each volume is 79 μm² per μm³ and ε is −1.9 + 4.6i. The sphere's plasmon needs ε₁ near −3.5 and a small ε₂.", "The remaining notes are on the crystal's structure and ground state.", "Another structure of this formula, one from Alexandria in space group P6_3/mmc, lies 32 meV per atom below the crystal."]}, "run_times": {"this_property": ["r²SCAN single point with independent-particle optics (4 atoms, 9×9×9 k-mesh, 63 bands, k·p interpolation between the k-points): 23 s on 4 vCPUs (AMD EPYC)."]}}